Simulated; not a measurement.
{"formula": "Cs2AlP3O10", "space_group": "P2_1/c", "property": "band gap under pressure", "method": {"name": "r²SCAN, from cells of slightly less and more volume with the shape and atoms relaxed, at 0 K", "program": "dft", "known_error": "In our tests of r²SCAN on nine mostly stiff crystals without moments, the gap's dE/d ln V was on average 1.0 eV from the measured one and its dE/dP 7 meV per GPa, though a soft crystal's error per GPa can be many times that."}, "notes": ["The remaining notes are on the crystal's structure and ground state.", "The gap in r²SCAN is typically 20 to 30% too narrow, by our tests."], "structure": {"cell": {"a": 12.343, "b": 9.024, "c": 9.446, "beta": 94.89}, "sites": [["Cs", "4e", 0.0409, 0.1078, 0.24], ["Cs", "4e", 0.3549, 0.1218, 0.9968], ["Al", "4e", 0.3527, 0.6493, 0.8545], ["P", "4e", 0.1957, 0.7108, 0.5662], ["P", "4e", 0.2406, 0.0304, 0.5757], ["P", "4e", 0.4515, 0.5827, 0.1778], ["O", "4e", 0.0829, 0.6513, 0.5497], ["O", "4e", 0.1749, 0.161, 0.6079], ["O", "4e", 0.1823, 0.6163, 0.1205], ["O", "4e", 0.2522, 0.7205, 0.4294], ["O", "4e", 0.2687, 0.6353, 0.6824], ["O", "4e", 0.2723, 0.0146, 0.4255], ["O", "4e", 0.3515, 0.0362, 0.6782], ["O", "4e", 0.4361, 0.6899, 0.2978], ["O", "4e", 0.4437, 0.6531, 0.0323], ["O", "4e", 0.4483, 0.5089, 0.7828]], "relaxed_in": "r²SCAN", "starting_structure": "a measured one from the Crystallography Open Database"}, "values": {"gap_slope_with_pressure_meV_per_GPa": 175, "gap_slope_with_log_volume_eV": -4.97, "least_direct_gap_slope_with_log_volume_eV": -5.15, "hydrostatic_bulk_modulus_GPa": 28.4}, "ground_state": {"method": "r²SCAN", "program": "dft", "energy_above_hull_meV_per_atom": 0, "band_gap_eV": 5.48, "magnetic_order": "none"}, "notes_on_the_results": {"notes": ["With 2% less and more volume (steps of 0.02 in ln V), and the shape and atoms relaxed, the pressure changes by +0.60 and −0.54 GPa, which is a bulk modulus of 28.4 GPa. Each 1% of volume changes a by 0.36%, b by 0.53% and c by 0.10%, and the angles too.", "The r²SCAN gap changes by +98 meV when squeezed and by −100 meV when stretched, so dE/d ln V is −4.97 eV and dE/dP is 175.0 meV per GPa.", "The least direct gap changes by +102 meV when squeezed and by −104 meV when stretched, so its dE/d ln V is −5.15 eV and its dE/dP is 181.6 meV per GPa."]}, "run_times": {"this_property": ["r²SCAN relaxation in a fixed cell, 7 runs (64 atoms, 40 k-points): from 51 s (4 steps) to 3.5 min (8 steps) on 16 vCPUs (Intel Xeon), summing to 13 min.", "r²SCAN single point with band energies, 3 runs (64 atoms, 12 k-points, bands at 34 k-points): 25 to 43 s each on 16 vCPUs (Intel Xeon), summing to 1.7 min.", "Together these used 3.8 vCPU-hours."]}}